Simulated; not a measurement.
{"material": "ScIr₂ on diamond(001)", "family": "contacts to diamond", "design": {"semiconductor": "diamond", "face": "(001)", "contact": "ScIr2", "termination": null}, "name": "ScIr₂ on diamond(001)", "semiconductor": "diamond", "semiconductor_face": "(001)", "contact": "ScIr2", "contact_structure": "relaxed from COD 2310175", "contact_space_group": "Fd-3m", "spin": "none, so any magnetic order is left out", "terminating_element": null, "segregated_element": null, "method": "Periodic cells of alternating semiconductor and contact, each with two interfaces and its own orientation of the contact, which takes the strain. The learned potential PET-MAD chose each cell's endings and arrangement. Our DFT code then relaxed all but the semiconductor's middle in r²SCAN (PAW, 480 eV). A barrier joins r²SCAN's Fermi level to the bulk's HSE06 band edges through the electrostatic potential in that middle, with spin–orbit coupling in the valence edge. It and the interface energy are means of the cell's two interfaces. The interface energy is against the bulk semiconductor and the strained contact, whose strain energy is the learned potential's, at the chemical potentials given, which are in the middle of any range that is left free, and against the pure element for any added atoms. That with no reservoir has each cell at the potentials that favour it least, of those that the two crystals allow. A relaxation has settled once its forces are under 0.12 eV/Å and the next step promises under 0.03 eV, or once they are under 0.35 eV/Å and two steps have gained under 0.03 eV.", "check_against_measurements": {"summary": "This method failed its comparison with measurements on such contacts. Against published hole barriers of 38 contacts on bare or terminated diamond, it was 0.62 eV off (root mean square), and 0.31 eV too high on average. The difference between two contacts or terminations was 0.66 eV off, which ties with the 0.67 eV of predicting none. Compounds and interface energies are unchecked. That comparison came before terminated faces were made to keep their order, and a rerun of most of those cases was no better. The calculated gap is 5.30 eV, against a measured 5.47 (as quoted by Baumann and Nemanich, Journal of Applied Physics 83, 2072, 1998). So these values are this method's, and aren't known to be a real contact's.", "properties": {}}, "notes": ["every interface is clean and at 0 K; the search lets the outer 3 to 4 Å of each crystal mix, which for a reactive metal can take up most or all of the contact, as that may be only 11 Å thick", "the search is short and can miss the lowest arrangement, and the barriers have no image lowering or band bending", "the k-mesh is shifted to leave out the zone's centre, so states at a band's very edge aren't sampled; a negative barrier means that the Fermi level lies in the band, and its size is rough", "VASP supplied the band edges' small steps from the k-mesh to the true extrema, and the spin–orbit shift"], "electron_barrier_eV": 3.97, "hole_barrier_eV": 1.33, "hse06_band_gap_eV": 5.3, "interface_energy_J_per_m2": 3.66, "interface_energy_with_no_reservoir_J_per_m2": 3.98, "values_are": "means over the cells", "cells_without_a_result": 0, "barrier_standard_error_eV": 0.1, "barrier_standard_error_is": "from the 0.14 eV by which such a contact's cells usually scatter", "chemical_potentials_against_the_elements_eV": {"C": 0.0, "Sc": -1.24, "Ir": -0.62}, "cells": [{"contact_face": "(100)", "contact_strains_percent": [-3.2, -3.2], "area_angstrom2": 25.4, "formula": "C76Ir12Sc7", "electron_barrier_eV": 3.88, "hole_barrier_eV": 1.41, "interface_energy_J_per_m2": 3.6, "k_mesh": [6, 6, 1], "largest_force_eV_per_angstrom": 0.236, "relaxation_settled": true, "thickest_mixed_layer_angstrom": 0.0, "contact_atoms": 19, "contact_atoms_over_3.6_angstrom_from_the_semiconductors": 13, "structure_from_the_learned_potential": {"lattice_angstrom": [[5.035, 0.0, 0.0], [0.0, 5.035, 0.0], [1.255, -1.216, 29.488]], "species": ["Ir", "Ir", "Sc", "Ir", "Ir", "Sc", "C", "C", "C", "C", "C", "C", "C", "C", "C", "C", "C", "C", "C", "C", "C", "C", "C", "C", "C", "C", "C", "C", "C", "C", "C", "C", "C", "C", "C", "C", "C", "C", "C", "C", "C", "C", "C", "C", "C", "C", "C", "C", "C", "C", "C", "C", "C", "C", "C", "C", "C", "C", "C", "C", "C", "C", "C", "C", "C", "C", "C", "C", "C", "C", "C", "C", "C", "C", "C", "C", "C", "C", "C", "C", "C", "C", "Sc", "Ir", "Ir", "Sc", "Ir", "Ir", "Sc", "Ir", "Ir", "Sc", "Ir", "Ir", "Sc"], "cartesian_positions_angstrom": [[2.526, 3.642, -10.968], [-0.007, 3.886, -10.969], [1.251, 1.243, -10.29], [3.645, 0.02, -9.038], [3.908, 2.485, -9.037], [1.264, 3.77, -8.415], [2.996, 2.498, -7.05], [4.56, 0.001, -7.058], [2.98, 0.002, -7.036], [4.575, 2.499, -7.051], [4.947, 1.252, -6.253], [4.944, 3.768, -6.252], [2.614, 3.766, -6.251], [2.616, 1.253, -6.248], [1.256, 1.246, -5.444], [1.258, 3.762, -5.422], [3.782, 3.777, -5.249], [3.784, 1.26, -5.246], [1.258, 2.502, -4.494], [1.256, -0.006, -4.499], [3.778, 2.515, -4.408], [3.779, -0.001, -4.408], [2.518, 2.518, -3.561], [2.518, 0.0, -3.561], [0.0, 2.518, -3.561], [0.0, 0.0, -3.561], [2.518, 3.777, -2.67], [2.518, 1.259, -2.67], [0.0, 3.777, -2.67], [0.0, 1.259, -2.67], [3.777, 1.259, -1.78], [3.777, 3.777, -1.78], [1.259, 1.259, -1.78], [1.259, 3.777, -1.78], [3.777, 2.518, -0.89], [3.777, 5.036, -0.89], [1.259, 2.518, -0.89], [1.259, 5.036, -0.89], [0.0, 0.0, 0.0], [0.0, 2.518, 0.0], [2.518, 0.0, 0.0], [2.518, 2.518, 0.0], [0.0, 1.259, 0.89], [0.0, 3.777, 0.89], [2.518, 1.259, 0.89], [2.518, 3.777, 0.89], [1.259, 3.777, 1.78], [1.259, 1.259, 1.78], [3.777, 3.777, 1.78], [3.777, 1.259, 1.78], [1.259, 0.0, 2.67], [1.259, 2.518, 2.67], [3.777, 0.0, 2.67], [3.777, 2.518, 2.67], [2.518, 2.518, 3.561], [2.518, 0.0, 3.561], [5.036, 2.518, 3.561], [5.036, 0.0, 3.561], [2.518, 1.244, 4.45], [2.518, 3.792, 4.449], [-0.007, 1.246, 4.453], [5.035, 3.79, 4.45], [3.774, 1.242, 5.336], [1.258, 3.79, 5.336], [1.256, 1.25, 5.337], [3.777, 3.784, 5.339], [3.773, 2.51, 6.166], [1.258, 2.522, 6.169], [1.259, 5.037, 6.285], [3.771, -0.002, 6.283], [5.031, 2.513, 7.016], [2.516, 2.516, 7.011], [2.519, 5.029, 7.217], [-0.004, 5.034, 7.207], [2.513, 3.687, 8.022], [2.512, 1.341, 8.021], [-0.0, 1.35, 8.029], [5.024, 3.679, 8.026], [3.764, 1.711, 8.811], [1.262, 3.306, 8.808], [3.756, 3.296, 8.823], [1.27, 1.72, 8.828], [0.002, 0.002, 10.189], [3.746, 2.399, 10.807], [1.279, 2.67, 10.812], [2.528, 5.016, 12.067], [0.12, 1.24, 12.705], [4.917, 3.742, 12.778], [2.532, 2.508, 13.75], [1.29, 4.905, 14.651], [3.817, 0.176, 14.705], [0.011, 2.533, 15.631], [2.668, 3.756, 16.553], [2.363, 1.246, 16.615], [-0.008, 0.019, 17.514]]}, "structure_relaxed_in_r2scan": {"lattice_angstrom": [[5.035, 0.0, 0.0], [0.0, 5.035, 0.0], [1.259, -1.196, 29.574]], "species": ["Ir", "Ir", "Sc", "Ir", "Ir", "Sc", "C", "C", "C", "C", "C", "C", "C", "C", "C", "C", "C", "C", "C", "C", "C", "C", "C", "C", "C", "C", "C", "C", "C", "C", "C", "C", "C", "C", "C", "C", "C", "C", "C", "C", "C", "C", "C", "C", "C", "C", "C", "C", "C", "C", "C", "C", "C", "C", "C", "C", "C", "C", "C", "C", "C", "C", "C", "C", "C", "C", "C", "C", "C", "C", "C", "C", "C", "C", "C", "C", "C", "C", "C", "C", "C", "C", "Sc", "Ir", "Ir", "Sc", "Ir", "Ir", "Sc", "Ir", "Ir", "Sc", "Ir", "Ir", "Sc"], "cartesian_positions_angstrom": [[2.512, 3.641, -11.002], [0.009, 3.91, -10.999], [1.259, 1.257, -10.269], [3.55, 0.01, -9.089], [4.003, 2.505, -9.089], [1.258, 3.776, -8.35], [2.972, 2.51, -7.053], [4.584, 0.006, -7.056], [3.002, 0.017, -7.056], [4.553, 2.5, -7.056], [4.943, 1.254, -6.256], [4.942, 3.774, -6.246], [2.614, 3.778, -6.246], [2.605, 1.263, -6.257], [1.257, 1.255, -5.442], [1.261, 3.775, -5.425], [3.778, 3.776, -5.247], [3.774, 1.257, -5.251], [1.259, 2.511, -4.506], [1.259, 0.002, -4.505], [3.776, 2.512, -4.404], [3.777, 0.002, -4.402], [2.518, 2.518, -3.561], [2.518, 0.0, -3.561], [0.0, 2.518, -3.561], [0.0, 0.0, -3.561], [2.518, 3.777, -2.67], [2.518, 1.259, -2.67], [0.0, 3.777, -2.67], [0.0, 1.259, -2.67], [3.777, 1.259, -1.78], [3.777, 3.777, -1.78], [1.259, 1.259, -1.78], [1.259, 3.777, -1.78], [3.777, 2.518, -0.89], [3.777, 5.036, -0.89], [1.259, 2.518, -0.89], [1.259, 5.036, -0.89], [0.0, 0.0, 0.0], [0.0, 2.518, 0.0], [2.518, 0.0, 0.0], [2.518, 2.518, 0.0], [0.0, 1.259, 0.89], [0.0, 3.777, 0.89], [2.518, 1.259, 0.89], [2.518, 3.777, 0.89], [1.259, 3.777, 1.78], [1.259, 1.259, 1.78], [3.777, 3.777, 1.78], [3.777, 1.259, 1.78], [1.259, 0.0, 2.67], [1.259, 2.518, 2.67], [3.777, 0.0, 2.67], [3.777, 2.518, 2.67], [2.518, 2.518, 3.561], [2.518, 0.0, 3.561], [5.036, 2.518, 3.561], [5.036, 0.0, 3.561], [2.517, 1.245, 4.45], [2.52, 3.791, 4.451], [0.004, 1.244, 4.445], [5.037, 3.791, 4.446], [3.78, 1.24, 5.332], [1.259, 3.792, 5.335], [1.259, 1.242, 5.337], [3.78, 3.792, 5.333], [3.777, 2.517, 6.164], [1.264, 2.516, 6.168], [1.264, 5.034, 6.29], [3.774, -0.002, 6.291], [5.037, 2.52, 7.014], [2.522, 2.513, 7.013], [2.517, 5.032, 7.225], [0.002, 5.032, 7.209], [2.519, 3.678, 8.028], [2.516, 1.346, 8.027], [0.002, 1.356, 8.019], [5.038, 3.68, 8.03], [3.758, 1.747, 8.826], [1.278, 3.289, 8.834], [3.765, 3.321, 8.831], [1.273, 1.704, 8.832], [0.011, 0.04, 10.131], [3.777, 2.347, 10.855], [1.285, 2.796, 10.875], [2.523, 5.067, 12.048], [0.139, 1.283, 12.753], [4.903, 3.813, 12.798], [2.523, 2.562, 13.747], [1.262, 4.93, 14.716], [3.775, 0.221, 14.713], [-0.002, 2.573, 15.677], [2.681, 3.841, 16.634], [2.354, 1.317, 16.636], [0.0, 0.062, 17.609]]}}, {"contact_face": "(110)", "contact_strains_percent": [2.6, -3.2], "area_angstrom2": 38.0, "formula": "C132Ir22Sc12", "electron_barrier_eV": 4.06, "hole_barrier_eV": 1.24, "interface_energy_J_per_m2": 3.71, "k_mesh": [6, 4, 1], "largest_force_eV_per_angstrom": 0.297, "relaxation_settled": true, "thickest_mixed_layer_angstrom": 0.0, "contact_atoms": 34, "contact_atoms_over_3.6_angstrom_from_the_semiconductors": 22, "structure_from_the_learned_potential": {"lattice_angstrom": [[5.035, 0.0, 0.0], [0.0, 7.553, 0.0], [-1.23, -3.537, 34.864]], "species": ["Sc", "Sc", "Ir", "Ir", "Ir", "Ir", "Sc", "Ir", "Ir", "Sc", "C", "C", "C", "C", "C", "C", "C", "C", "C", "C", "C", "C", "C", "C", "C", "C", "C", "C", "C", "C", "C", "C", "C", "C", "C", "C", "C", "C", "C", "C", "C", "C", "C", "C", "C", "C", "C", "C", "C", "C", "C", "C", "C", "C", "C", "C", "C", "C", "C", "C", "C", "C", "C", "C", "C", "C", "C", "C", "C", "C", "C", "C", "C", "C", "C", "C", "C", "C", "C", "C", "C", "C", "C", "C", "C", "C", "C", "C", "C", "C", "C", "C", "C", "C", "C", "C", "C", "C", "C", "C", "C", "C", "C", "C", "C", "C", "C", "C", "C", "C", "C", "C", "C", "C", "C", "C", "C", "C", "C", "C", "C", "C", "C", "C", "C", "C", "C", "C", "C", "C", "C", "C", "C", "C", "C", "C", "C", "C", "C", "C", "C", "C", "Sc", "Ir", "Ir", "Sc", "Ir", "Ir", "Ir", "Ir", "Sc", "Sc", "Ir", "Ir", "Sc", "Ir", "Sc", "Ir", "Ir", "Ir", "Sc", "Ir", "Sc", "Ir", "Ir", "Ir"], "cartesian_positions_angstrom": [[3.766, 6.512, -14.084], [1.262, 0.865, -13.94], [2.645, 3.754, -13.886], [0.136, 3.535, -13.803], [1.237, 5.713, -12.782], [3.748, 1.59, -12.783], [3.795, 4.814, -11.52], [5.025, 7.454, -11.332], [2.504, 7.436, -11.321], [1.283, 2.758, -11.285], [5.044, 1.137, -9.799], [2.52, 1.142, -9.8], [2.519, 4.215, -9.741], [0.014, 4.219, -9.737], [2.524, 5.926, -9.701], [5.038, 5.942, -9.702], [3.781, 1.272, -8.986], [1.265, 1.265, -8.985], [1.266, 3.894, -8.924], [3.785, 3.89, -8.922], [1.263, 6.198, -8.869], [3.778, 6.218, -8.855], [3.787, 2.555, -8.088], [1.268, 2.545, -8.075], [3.774, 7.526, -8.029], [1.261, 7.511, -8.033], [3.774, 5.034, -7.898], [1.254, 5.036, -7.898], [2.53, 2.537, -7.168], [5.044, 2.543, -7.164], [2.515, -0.006, -7.134], [5.035, 7.553, -7.135], [2.512, 5.025, -7.048], [5.033, 5.034, -7.044], [2.519, 1.265, -6.26], [5.041, 1.274, -6.259], [2.516, 3.761, -6.209], [5.03, 3.769, -6.206], [2.51, 6.299, -6.204], [0.002, 6.307, -6.201], [3.782, 1.272, -5.353], [1.262, 1.263, -5.354], [1.258, 3.763, -5.32], [3.774, 6.306, -5.324], [3.772, 3.77, -5.324], [1.255, 6.301, -5.318], [1.257, 0.004, -4.453], [3.777, 2.524, -4.451], [3.778, 0.008, -4.455], [1.258, 2.508, -4.448], [1.262, 5.038, -4.438], [3.775, 5.038, -4.443], [2.518, 0.0, -3.561], [2.518, 2.518, -3.561], [2.518, 5.036, -3.561], [0.0, 0.0, -3.561], [0.0, 2.518, -3.561], [0.0, 5.036, -3.561], [2.518, 1.259, -2.67], [2.518, 3.777, -2.67], [2.518, 6.294, -2.67], [0.0, 1.259, -2.67], [0.0, 3.777, -2.67], [5.036, 6.294, -2.67], [3.777, 6.294, -1.78], [3.777, 1.259, -1.78], [3.777, 3.777, -1.78], [1.259, 6.294, -1.78], [1.259, 1.259, -1.78], [1.259, 3.777, -1.78], [3.777, 7.553, -0.89], [3.777, 2.518, -0.89], [3.777, 5.036, -0.89], [1.259, 7.553, -0.89], [1.259, 2.518, -0.89], [1.259, 5.036, -0.89], [0.0, 5.036, 0.0], [0.0, 0.0, 0.0], [0.0, 2.518, 0.0], [2.518, 5.036, 0.0], [2.518, 0.0, 0.0], [2.518, 2.518, 0.0], [0.0, 6.294, 0.89], [0.0, 1.259, 0.89], [0.0, 3.777, 0.89], [2.518, 6.294, 0.89], [2.518, 1.259, 0.89], [2.518, 3.777, 0.89], [1.259, 3.777, 1.78], [1.259, 6.294, 1.78], [1.259, 1.259, 1.78], [3.777, 3.777, 1.78], [3.777, 6.294, 1.78], [3.777, 1.259, 1.78], [1.259, 5.036, 2.67], [1.259, 7.553, 2.67], [1.259, 2.518, 2.67], [3.777, 5.036, 2.67], [3.777, 7.553, 2.67], [3.777, 2.518, 2.67], [2.518, 2.518, 3.561], [2.518, 5.036, 3.561], [2.518, 0.0, 3.561], [5.036, 2.518, 3.561], [5.036, 5.036, 3.561], [5.036, 0.0, 3.561], [5.036, 1.248, 4.434], [2.519, 1.248, 4.429], [5.033, 3.79, 4.444], [2.52, 3.792, 4.439], [2.525, 6.29, 4.472], [0.009, 6.284, 4.472], [3.776, 1.247, 5.316], [1.258, 1.249, 5.32], [1.259, 3.784, 5.33], [3.776, 3.786, 5.324], [1.264, 6.284, 5.376], [3.787, 6.294, 5.372], [1.263, 2.515, 6.157], [3.784, 2.518, 6.154], [3.789, 0.004, 6.252], [1.272, 7.554, 6.25], [1.262, 5.019, 6.288], [3.789, 5.019, 6.279], [0.008, 2.519, 7.001], [2.516, 2.518, 7.007], [5.048, 0.04, 7.145], [2.527, 0.03, 7.147], [5.042, 5.019, 7.184], [2.525, 5.008, 7.201], [2.528, 1.344, 7.969], [5.043, 1.358, 7.974], [2.522, 3.668, 8.023], [5.047, 3.671, 8.025], [5.05, 6.286, 8.091], [2.536, 6.289, 8.098], [3.782, 1.634, 8.804], [1.269, 1.632, 8.799], [1.263, 3.35, 8.854], [3.79, 3.346, 8.852], [1.272, 6.429, 8.906], [3.796, 6.446, 8.91], [5.033, 4.827, 10.374], [3.81, 0.168, 10.432], [1.291, 0.127, 10.44], [2.52, 2.781, 10.639], [2.58, 5.894, 11.786], [0.045, 1.856, 11.901], [1.089, 4.059, 12.901], [3.614, 3.747, 13.087], [5.035, 6.683, 13.023], [2.539, 1.031, 13.197], [0.072, 2.076, 14.408], [2.497, 5.777, 14.322], [2.537, 2.952, 15.715], [3.928, 0.013, 15.609], [0.018, 4.836, 15.644], [1.403, 0.21, 15.743], [2.557, 5.712, 16.924], [0.008, 2.018, 16.993], [0.026, 6.713, 18.287], [1.161, 4.0, 18.354], [2.546, 1.029, 18.284], [3.687, 3.8, 18.333], [0.018, 1.906, 19.567], [2.564, 5.9, 19.537]]}, "structure_relaxed_in_r2scan": {"lattice_angstrom": [[5.035, 0.0, 0.0], [0.0, 7.553, 0.0], [-1.266, -3.49, 34.973]], "species": ["Sc", "Sc", "Ir", "Ir", "Ir", "Ir", "Sc", "Ir", "Ir", "Sc", "C", "C", "C", "C", "C", "C", "C", "C", "C", "C", "C", "C", "C", "C", "C", "C", "C", "C", "C", "C", "C", "C", "C", "C", "C", "C", "C", "C", "C", "C", "C", "C", "C", "C", "C", "C", "C", "C", "C", "C", "C", "C", "C", "C", "C", "C", "C", "C", "C", "C", "C", "C", "C", "C", "C", "C", "C", "C", "C", "C", "C", "C", "C", "C", "C", "C", "C", "C", "C", "C", "C", "C", "C", "C", "C", "C", "C", "C", "C", "C", "C", "C", "C", "C", "C", "C", "C", "C", "C", "C", "C", "C", "C", "C", "C", "C", "C", "C", "C", "C", "C", "C", "C", "C", "C", "C", "C", "C", "C", "C", "C", "C", "C", "C", "C", "C", "C", "C", "C", "C", "C", "C", "C", "C", "C", "C", "C", "C", "C", "C", "C", "C", "Sc", "Ir", "Ir", "Sc", "Ir", "Ir", "Ir", "Ir", "Sc", "Sc", "Ir", "Ir", "Sc", "Ir", "Sc", "Ir", "Ir", "Ir", "Sc", "Ir", "Sc", "Ir", "Ir", "Ir"], "cartesian_positions_angstrom": [[3.753, 6.458, -14.15], [1.218, 0.827, -13.96], [2.481, 3.621, -13.751], [-0.032, 3.651, -13.943], [1.236, 5.732, -12.822], [3.77, 1.542, -12.793], [3.768, 4.726, -11.513], [5.011, 7.402, -11.317], [2.531, 7.374, -11.333], [1.263, 2.68, -11.188], [5.039, 1.162, -9.808], [2.507, 1.181, -9.824], [2.506, 4.196, -9.742], [0.005, 4.196, -9.744], [2.518, 5.928, -9.691], [5.024, 5.926, -9.688], [3.77, 1.261, -8.997], [1.257, 1.27, -8.983], [1.255, 3.886, -8.9], [3.774, 3.874, -8.91], [1.255, 6.203, -8.873], [3.77, 6.214, -8.855], [3.769, 2.542, -8.085], [1.255, 2.549, -8.068], [3.777, 7.521, -8.043], [1.251, 7.511, -8.05], [3.777, 5.032, -7.904], [1.257, 5.037, -7.898], [2.514, 2.529, -7.166], [5.026, 2.53, -7.171], [2.512, -0.006, -7.156], [5.034, 7.552, -7.146], [2.518, 5.039, -7.054], [5.034, 5.029, -7.051], [2.519, 1.26, -6.267], [5.03, 1.268, -6.262], [2.514, 3.767, -6.22], [5.036, 3.76, -6.213], [2.516, 6.308, -6.21], [-0.002, 6.302, -6.212], [3.772, 1.264, -5.358], [1.258, 1.262, -5.366], [1.26, 3.761, -5.33], [3.775, 6.304, -5.33], [3.773, 3.766, -5.336], [1.256, 6.309, -5.331], [1.259, 0.007, -4.453], [3.777, 2.518, -4.451], [3.777, 0.005, -4.454], [1.259, 2.511, -4.452], [1.259, 5.036, -4.45], [3.777, 5.035, -4.447], [2.518, 0.0, -3.561], [2.518, 2.518, -3.561], [2.518, 5.036, -3.561], [0.0, 0.0, -3.561], [0.0, 2.518, -3.561], [0.0, 5.036, -3.561], [2.518, 1.259, -2.67], [2.518, 3.777, -2.67], [2.518, 6.294, -2.67], [0.0, 1.259, -2.67], [0.0, 3.777, -2.67], [5.036, 6.294, -2.67], [3.777, 6.294, -1.78], [3.777, 1.259, -1.78], [3.777, 3.777, -1.78], [1.259, 6.294, -1.78], [1.259, 1.259, -1.78], [1.259, 3.777, -1.78], [3.777, 7.553, -0.89], [3.777, 2.518, -0.89], [3.777, 5.036, -0.89], [1.259, 7.553, -0.89], [1.259, 2.518, -0.89], [1.259, 5.036, -0.89], [0.0, 5.036, 0.0], [0.0, 0.0, 0.0], [0.0, 2.518, 0.0], [2.518, 5.036, 0.0], [2.518, 0.0, 0.0], [2.518, 2.518, 0.0], [0.0, 6.294, 0.89], [0.0, 1.259, 0.89], [0.0, 3.777, 0.89], [2.518, 6.294, 0.89], [2.518, 1.259, 0.89], [2.518, 3.777, 0.89], [1.259, 3.777, 1.78], [1.259, 6.294, 1.78], [1.259, 1.259, 1.78], [3.777, 3.777, 1.78], [3.777, 6.294, 1.78], [3.777, 1.259, 1.78], [1.259, 5.036, 2.67], [1.259, 7.553, 2.67], [1.259, 2.518, 2.67], [3.777, 5.036, 2.67], [3.777, 7.553, 2.67], [3.777, 2.518, 2.67], [2.518, 2.518, 3.561], [2.518, 5.036, 3.561], [2.518, 0.0, 3.561], [5.036, 2.518, 3.561], [5.036, 5.036, 3.561], [5.036, 0.0, 3.561], [5.032, 1.248, 4.441], [2.515, 1.247, 4.441], [5.032, 3.79, 4.443], [2.516, 3.79, 4.443], [2.516, 6.291, 4.471], [-0.0, 6.291, 4.472], [3.774, 1.252, 5.322], [1.256, 1.254, 5.319], [1.257, 3.786, 5.323], [3.774, 3.787, 5.328], [1.258, 6.294, 5.379], [3.775, 6.291, 5.377], [1.252, 2.52, 6.166], [3.775, 2.519, 6.167], [3.772, 0.008, 6.262], [1.262, 7.566, 6.262], [1.261, 5.019, 6.273], [3.769, 5.022, 6.279], [-0.004, 2.516, 7.016], [2.515, 2.52, 7.012], [5.035, 0.042, 7.155], [2.516, 0.034, 7.162], [5.036, 5.001, 7.177], [2.513, 5.004, 7.195], [2.512, 1.344, 7.969], [5.03, 1.346, 7.986], [2.515, 3.673, 8.02], [5.031, 3.666, 8.016], [5.037, 6.284, 8.091], [2.509, 6.286, 8.107], [3.767, 1.629, 8.804], [1.258, 1.622, 8.805], [1.25, 3.351, 8.853], [3.78, 3.351, 8.857], [1.25, 6.361, 8.942], [3.78, 6.401, 8.908], [5.06, 4.872, 10.286], [3.754, 0.125, 10.422], [1.276, 0.193, 10.457], [2.504, 2.836, 10.638], [2.502, 5.973, 11.879], [-0.036, 1.838, 11.912], [1.163, 3.951, 12.846], [3.693, 3.861, 13.163], [4.993, 6.707, 13.034], [2.506, 1.079, 13.282], [0.068, 2.072, 14.446], [2.412, 5.743, 14.416], [2.52, 3.022, 15.785], [3.835, 0.068, 15.566], [0.007, 4.867, 15.716], [1.306, 0.188, 15.89], [2.598, 5.78, 17.036], [-0.113, 2.082, 17.019], [-0.008, 6.763, 18.346], [1.216, 3.934, 18.268], [2.491, 1.05, 18.325], [3.74, 3.911, 18.553], [0.039, 1.902, 19.61], [2.426, 5.917, 19.645]]}}], "notes_on_the_results": {"notes": ["the search could add or remove atoms at the chemical potentials given, as if from a reservoir, and the interface energy includes what that gained; had the two crystals been their only source, with pure elements left over, the same cells would give 3.98 J/m², or less if those elements reacted in turn"]}, "run_times": ["structure search with the learned potential PET-MAD, 2 runs (95 to 166 atoms): 661 to 771 s each on 16 vCPUs (AMD EPYC, Intel Xeon).", "r²SCAN relaxation in our DFT code, 2 runs (95 to 166 atoms): 277 to 489 s each on 16 vCPUs (AMD EPYC).", "r²SCAN single point in our DFT code (95 atoms): 122 s on 16 vCPUs (AMD EPYC).", "r²SCAN single point in our DFT code (166 atoms): 124 s on 16 vCPUs (AMD EPYC)."]}